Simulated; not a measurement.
{"material": "amorphous SiO₂/largely crystalline HfO₂ with an oxide layer of 50% Lu and 50% Y", "family": "dipole layers between amorphous silica and largely crystalline hafnia", "design": {"dopant": "Lu", "codopant": "Y", "share": 50}, "added_cations_1e14_per_cm2": {"Lu": 3.63, "Y": 3.63}, "method": "Learned potentials made this structure. NEP89 quenched the two films, and PET-MAD relaxed them, and then, with every mass set to 25 u, melted the middle of the stack at 5000 K, held it at 3200 K for 4.5 ps, cooled it to 1400 K in 9 ps and then to 100 K, and relaxed it. r²SCAN at 500 eV (PAW, Γ point, dipole correction) then relaxed it for up to 12 steps, towards 0.12 eV/Å. Atoms tagged 0 stayed where the potentials put them, and those tagged 2 moved as one body. The undoped stacks' and crystalline oxides' values were calculated beforehand in the DFT code, with the same PAW files. A threshold shift is the vacuum step of a blank, which is the same stack with a layer of HfO₂, less this stack's.", "check_against_measurements": "This method missed its check: for six elements, differences between mean shifts were 0.32 V off, where 0.25 was allowed and predicting no change gives 0.44. That supports a large change's direction, and not its size. The other quantities are unchecked. No measured shift was compared for Lu. Measured with Y alone, in other stacks: −0.14 V for 0.1 nm of its oxide, and −0.22 V for 0.7 nm (Zheng et al., IEEE Transactions on Electron Devices, 2022).", "limits": "There is no silicon channel, gate metal or fixed charge, and the layer was put at the interface by hand. The potentials have no explicit long-range electrostatics. PET-MAD's energies favour large dipoles more than r²SCAN's do, so it probably exaggerates differences between layers. The slab's free faces can set its gap. The melt's height is fixed by an assumed volume for each oxide, which the added thickness mostly repeats.", "note": "This is one small glass. Its step scatters from glass to glass by 0.6 to 1.2 V, depending on the layer, so only the mean of many is a prediction. A state's shares are as the DFT code divides it among the atoms, and another division would give other shares.", "zero_of_the_shifts": "The blank only adds HfO₂ to HfO₂, which should shift nothing, yet its vacuum step lies 0.26 ± 0.05 V from that of the stack with no layer, for an unknown cause. So the zero of these shifts is unsure by about that much, and those from the blank were mostly more negative than the measured ones.", "threshold_shift_of_all_cells_V": {"mean": -0.373, "standard_error": 0.077, "cells": 128, "mean_from_the_stack_with_no_layer": -0.108}, "r2SCAN": {"vacuum_step_hafnia_less_silica_eV": -0.57, "slab_gap_eV": 4.121, "highest_filled_state_shares": {"Si": 0.0, "O": 0.96, "Hf": 0.04, "Y": 0.0, "Lu": 0.0}, "lowest_empty_state_shares": {"Si": 0.01, "O": 0.45, "Hf": 0.53, "Y": 0.0, "Lu": 0.01}, "threshold_shift_V": -0.671, "largest_force_left_eV_per_angstrom": 0.116, "dopants": {"Lu": {"effective_coordination_number": 5.25, "oxygen_bond_angstrom": 2.182, "share_of_its_oxygens_on_Si": 0.42, "share_of_its_oxygens_on_Hf": 0.58}, "Y": {"effective_coordination_number": 5.06, "oxygen_bond_angstrom": 2.254, "share_of_its_oxygens_on_Si": 0.6, "share_of_its_oxygens_on_Hf": 0.5}}, "Si_O_Si_bridges": 40, "oxygens_on_one_Si": 16, "O_O_bonds": 0}, "structure_from_the_learned_potentials": {"cell_angstrom": [10.5, 10.5, 29.0], "elements": "Si Si O O O O Si Si O Si Si Si O O Si O O O O O Si Si Si O Si Si O O Si Si O Si O O O O O Si Si O O O O O O O O O O O Si O Si O O O Si O O O Si O O O O O O O O Si Si O O O O O Hf Hf Hf O O O Hf O O O O O Hf O Hf O Hf O O O O Hf O O Hf O Hf Hf Hf O O Hf Hf O Hf O O O O O Hf O O O O O Hf Hf Hf O Hf O Hf O O O O O O Hf O O O O O Hf O Hf O O O Y Lu O O Y O Lu O Lu Y O O O Y Lu O O", "tags": "11101110100010000010101010011111000100001110011001001010010111100110010111211111121212222121212112221222111211222212111221212112221111222222112111111111111111111111", "positions_angstrom": [[6.357, 8.326, 14.043], [8.178, 1.072, 9.276], [1.723, 5.635, 9.557], [2.651, 1.291, 7.264], [7.308, 9.375, 14.914], [9.993, 5.636, 12.77], [3.036, 1.653, 11.206], [8.625, 1.405, 6.154], [5.499, 6.985, 11.544], [2.862, 2.906, 7.194], [1.826, 6.92, 8.547], [10.411, 3.842, 6.105], [4.474, 1.523, 10.577], [6.499, 3.457, 7.428], [7.624, 4.631, 7.472], [4.256, 3.054, 6.273], [7.015, 5.874, 6.648], [8.949, 10.359, 5.732], [7.5, 7.504, 12.968], [7.37, 8.236, 5.606], [9.259, 10.229, 11.717], [3.783, 0.12, 7.302], [2.725, 4.401, 9.988], [3.461, 9.398, 6.27], [7.075, 6.873, 11.465], [7.291, 8.768, 8.812], [8.755, 1.414, 7.798], [6.092, 1.538, 13.525], [7.765, 4.062, 15.007], [8.061, 4.063, 10.388], [8.36, 3.591, 13.518], [3.922, 6.806, 11.502], [2.096, 7.242, 5.401], [6.136, 8.044, 7.922], [7.091, 1.838, 5.668], [3.807, 5.335, 10.77], [9.135, 4.276, 7.017], [0.604, 6.722, 5.888], [6.324, 7.329, 6.459], [3.176, 3.6, 8.653], [3.091, 1.323, 12.81], [2.384, 4.427, 18.547], [7.599, 2.461, 9.995], [7.843, 4.937, 9.036], [9.776, 2.42, 5.523], [7.507, 7.901, 10.22], [1.547, 8.415, 9.187], [1.421, 3.504, 6.688], [3.222, 7.095, 7.724], [9.46, 3.701, 11.138], [3.409, 7.758, 6.246], [8.639, 8.682, 7.853], [9.752, 4.072, 12.718], [4.869, 7.239, 5.737], [3.46, 8.242, 10.801], [10.0, 7.893, 5.623], [8.78, 8.806, 6.205], [5.728, 7.248, 15.045], [7.026, 10.352, 9.06], [7.432, 5.273, 11.368], [1.172, 2.565, 14.73], [5.2, 9.104, 13.256], [0.452, 3.206, 13.411], [5.224, 0.85, 7.077], [3.758, 9.966, 8.762], [10.153, 8.94, 12.178], [8.198, 2.689, 15.807], [0.204, 5.249, 5.268], [0.657, 6.54, 7.506], [2.718, 9.341, 9.85], [5.748, 2.313, 6.556], [9.314, 0.311, 10.177], [0.127, 5.218, 17.59], [0.848, 0.902, 17.757], [7.868, 2.655, 23.727], [0.354, 3.067, 16.076], [3.837, 3.834, 19.685], [0.392, 4.612, 19.515], [2.3, 8.037, 19.215], [3.326, 9.957, 18.745], [1.296, 6.293, 20.064], [2.618, 6.159, 23.72], [5.893, 7.955, 19.387], [10.31, 2.658, 23.67], [8.989, 2.588, 18.928], [7.87, 6.153, 23.722], [2.612, 9.658, 23.724], [10.264, 7.91, 21.713], [9.015, 7.906, 23.299], [6.91, 0.942, 17.851], [6.428, 9.654, 22.199], [1.248, 2.729, 20.098], [9.016, 0.904, 23.302], [1.627, 8.079, 17.422], [7.541, 4.401, 21.91], [9.382, 8.033, 16.324], [6.522, 9.787, 20.086], [3.762, 0.906, 23.3], [5.014, 0.905, 21.715], [7.543, 0.902, 21.913], [9.577, 1.895, 17.139], [5.015, 7.904, 21.713], [3.762, 7.907, 23.297], [3.764, 4.407, 23.301], [7.853, 0.892, 19.638], [3.784, 1.934, 19.163], [2.604, 3.306, 14.954], [1.178, 6.159, 22.193], [2.725, 7.219, 14.757], [9.013, 5.43, 19.396], [6.428, 6.153, 22.198], [7.542, 7.906, 21.912], [5.014, 4.405, 21.716], [10.266, 0.906, 21.714], [1.42, 8.808, 14.521], [10.311, 6.158, 23.667], [8.928, 6.194, 17.314], [1.116, 6.202, 14.982], [4.414, 1.177, 16.224], [2.292, 7.91, 21.905], [2.293, 0.909, 21.908], [7.408, 7.482, 17.97], [6.427, 2.652, 22.2], [4.898, 0.523, 17.928], [1.176, 9.659, 22.194], [6.623, 2.592, 20.119], [1.944, 0.859, 19.413], [10.306, 9.659, 23.669], [1.179, 2.658, 22.196], [2.617, 2.658, 23.725], [6.468, 6.128, 20.114], [3.528, 5.969, 16.087], [5.731, 9.176, 17.6], [7.465, 4.797, 17.448], [5.053, 9.654, 23.667], [9.015, 4.403, 23.297], [5.059, 2.654, 23.673], [5.061, 6.158, 23.673], [7.864, 9.655, 23.732], [2.293, 4.408, 21.91], [8.95, 10.139, 18.537], [7.262, 4.392, 19.381], [10.265, 4.404, 21.711], [7.757, 9.375, 17.025], [9.911, 0.842, 12.737], [7.706, 10.262, 12.16], [8.513, 5.516, 15.33], [8.1, 1.009, 14.132], [1.325, 10.365, 13.03], [2.283, 3.102, 10.92], [1.18, 0.954, 14.838], [5.615, 0.236, 11.924], [5.227, 4.404, 18.524], [1.844, 4.754, 16.47], [3.18, 6.753, 12.922], [0.594, 9.612, 16.417], [9.795, 7.269, 13.989], [4.119, 7.258, 18.982], [1.251, 9.611, 20.099], [6.114, 4.12, 15.075], [5.6, 5.759, 16.579], [4.576, 2.434, 14.635], [2.18, 0.141, 10.767], [9.174, 0.249, 16.025]]}, "structure_after_r2SCAN": {"cell_angstrom": [10.5, 10.5, 29.0], "elements": "Si Si O O O O Si Si O Si Si Si O O Si O O O O O Si Si Si O Si Si O O Si Si O Si O O O O O Si Si O O O O O O O O O O O Si O Si O O O Si O O O Si O O O O O O O O Si Si O O O O O Hf Hf Hf O O O Hf O O O O O Hf O Hf O Hf O O O O Hf O O Hf O Hf Hf Hf O O Hf Hf O Hf O O O O O Hf O O O O O Hf Hf Hf O Hf O Hf O O O O O O Hf O O O O O Hf O Hf O O O Y Lu O O Y O Lu O Lu Y O O O Y Lu O O", "tags": "11101110100010000010101010011111000100001110011001001010010111100110010111211111121212222121212112221222111211222212111221212112221111222222112111111111111111111111", "positions_angstrom": [[6.372, 8.602, 13.857], [8.205, 1.068, 9.271], [1.728, 5.645, 9.548], [2.651, 1.291, 7.264], [7.373, 9.579, 14.761], [10.295, 5.768, 12.555], [3.085, 1.694, 11.019], [8.625, 1.405, 6.154], [5.505, 6.981, 11.357], [2.862, 2.906, 7.194], [1.826, 6.92, 8.547], [10.411, 3.842, 6.105], [4.478, 1.655, 10.286], [6.499, 3.457, 7.428], [7.624, 4.631, 7.472], [4.256, 3.054, 6.273], [7.015, 5.874, 6.648], [8.949, 10.359, 5.732], [7.442, 7.6, 12.918], [7.37, 8.236, 5.606], [9.384, 10.312, 11.633], [3.783, 0.12, 7.302], [2.711, 4.407, 9.983], [3.461, 9.398, 6.27], [7.083, 6.917, 11.439], [7.291, 8.768, 8.812], [8.755, 1.414, 7.798], [6.29, 1.917, 13.261], [8.033, 4.368, 14.871], [8.1, 4.1, 10.39], [8.617, 3.804, 13.403], [3.936, 6.822, 11.495], [2.096, 7.242, 5.401], [6.136, 8.044, 7.922], [7.091, 1.838, 5.668], [3.75, 5.306, 10.854], [9.135, 4.276, 7.017], [0.604, 6.722, 5.888], [6.324, 7.329, 6.459], [3.176, 3.6, 8.653], [3.295, 1.364, 12.597], [2.639, 4.746, 18.346], [7.634, 2.452, 10.046], [7.843, 4.937, 9.036], [9.776, 2.42, 5.523], [7.566, 7.917, 10.196], [1.519, 8.434, 9.126], [1.421, 3.504, 6.688], [3.222, 7.095, 7.724], [9.57, 3.793, 10.999], [3.409, 7.758, 6.246], [8.639, 8.682, 7.853], [9.982, 4.219, 12.538], [4.869, 7.239, 5.737], [3.373, 8.197, 10.763], [10.0, 7.893, 5.623], [8.78, 8.806, 6.205], [5.464, 7.707, 14.879], [7.026, 10.352, 9.06], [7.491, 5.313, 11.378], [1.387, 2.698, 14.501], [5.357, 9.397, 12.911], [0.659, 3.293, 13.175], [5.224, 0.85, 7.077], [3.758, 9.966, 8.762], [10.268, 9.022, 12.08], [8.383, 2.99, 15.684], [0.204, 5.249, 5.268], [0.657, 6.54, 7.506], [2.702, 9.326, 9.809], [5.748, 2.313, 6.556], [9.408, 0.323, 10.069], [0.335, 5.385, 17.325], [1.118, 1.189, 17.502], [8.103, 2.999, 23.441], [0.554, 3.22, 15.816], [4.12, 4.163, 19.436], [0.646, 4.924, 19.262], [2.596, 8.36, 18.901], [3.609, 10.272, 18.514], [1.534, 6.658, 19.757], [2.853, 6.503, 23.434], [6.158, 8.288, 19.133], [10.545, 3.002, 23.384], [9.21, 2.974, 18.709], [8.105, 6.497, 23.436], [2.846, 10.002, 23.438], [10.499, 8.254, 21.427], [9.25, 8.25, 23.014], [7.162, 1.29, 17.619], [6.663, 9.998, 21.913], [1.459, 3.024, 19.822], [9.25, 1.248, 23.016], [2.124, 8.39, 17.016], [7.776, 4.745, 21.624], [9.679, 8.347, 16.165], [6.817, 10.123, 19.812], [3.997, 1.25, 23.014], [5.249, 1.249, 21.429], [7.778, 1.246, 21.628], [9.756, 2.112, 16.956], [5.25, 8.248, 21.427], [3.997, 8.251, 23.011], [3.999, 4.751, 23.015], [8.1, 1.254, 19.417], [4.028, 2.272, 18.885], [2.809, 3.458, 14.681], [1.413, 6.503, 21.908], [3.046, 7.486, 14.815], [9.27, 5.814, 19.14], [6.663, 6.497, 21.912], [7.777, 8.25, 21.626], [5.249, 4.749, 21.431], [10.5, 1.25, 21.428], [1.612, 8.95, 14.32], [10.546, 6.502, 23.381], [9.211, 6.503, 17.104], [1.392, 6.419, 14.918], [4.739, 1.558, 15.983], [2.527, 8.254, 21.619], [2.528, 1.253, 21.622], [7.613, 7.787, 17.661], [6.662, 2.996, 21.914], [5.163, 0.878, 17.694], [1.41, 10.003, 21.908], [6.838, 2.922, 19.844], [2.203, 1.177, 19.148], [10.541, 10.003, 23.383], [1.414, 3.002, 21.91], [2.852, 3.002, 23.439], [6.739, 6.465, 19.832], [3.794, 6.015, 15.955], [5.975, 9.52, 17.377], [7.725, 5.138, 17.194], [5.288, 9.998, 23.381], [9.25, 4.747, 23.011], [5.294, 2.998, 23.387], [5.296, 6.502, 23.387], [8.098, 9.999, 23.446], [2.528, 4.752, 21.624], [9.242, 10.613, 18.227], [7.544, 4.712, 19.12], [10.5, 4.748, 21.425], [7.979, 9.685, 16.767], [10.08, 0.951, 12.588], [7.84, 10.435, 12.074], [8.816, 5.818, 15.111], [8.277, 1.317, 13.915], [1.511, 10.466, 12.858], [2.223, 3.09, 10.84], [1.429, 1.092, 14.644], [5.77, 0.585, 11.699], [5.501, 4.739, 18.279], [2.064, 4.87, 16.235], [3.355, 6.868, 12.974], [0.836, 9.905, 16.155], [10.182, 7.396, 13.829], [4.398, 7.559, 18.72], [1.512, 9.912, 19.8], [6.391, 4.52, 14.87], [5.838, 6.131, 16.424], [4.871, 2.872, 14.431], [2.204, 0.184, 10.647], [9.367, 0.52, 15.724]]}, "run_times": ["melt and quench of 2 cells with the learned potential PET-MAD, 64 runs (164 atoms): 2,047 to 5,212 s each on 4 vCPUs (AMD EPYC, Intel Xeon).", "r²SCAN relaxation, 128 runs (164 atoms): 135 to 1,045 s each on 16 vCPUs (AMD EPYC, Intel Xeon).", "HSE06 single point, 4 runs (164 atoms): 810 to 1,024 s each on 16 vCPUs (Intel Xeon)."]}